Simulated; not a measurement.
{"formula": "Sc5TiCu4", "space_group": "P4/mmm", "property": "plasma frequency and Fermi velocity", "method": {"name": "r²SCAN", "program": "The DFT code and BoltzTraP2 26.3.1", "known_error": "In our tests on 28 metals, its plasma frequencies missed the measured ones by 13% in the median and were mostly too high, most of all in the magnets Fe and FeSn, at 1.7 and 2.6 times the measured."}, "notes": ["BoltzTraP2 interpolated the bands from 2646 irreducible k-points. The sums over the Fermi surface are at 300 K, without spin–orbit coupling. The plasma frequency is Drude's, unscreened. All electrons are taken to have one mean free path λ, which isn't calculated. Correlations that make electrons heavier are left out.", "These are the figures of the magnetic order that is given, and can change much with that order.", "The remaining notes are on the crystal's structure and ground state.", "r²SCAN can give a metal moments that are too large, or that the real one lacks, and can choose the wrong order."], "values": {"plasma_frequency_eV": 3.35, "rms_fermi_velocity_1e5_m_per_s": 3.17, "resistivity_times_mean_free_path_1e-16_ohm_m2": 15.4, "lowest_plasma_frequency_eV": 2.1, "highest_plasma_frequency_eV": 3.83, "resistivity_times_mean_free_path_along_best_axis_1e-16_ohm_m2": 12.5, "resistivity_times_mean_free_path_along_worst_axis_1e-16_ohm_m2": 28.7}, "structure": {"cell": {"a": 3.215, "c": 17.253}, "sites": [["Sc", "1a", 0, 0, 0], ["Sc", "2g", 0, 0, 0.1892], ["Sc", "2g", 0, 0, 0.3797], ["Ti", "1d", 0.5, 0.5, 0.5], ["Cu", "2h", 0.5, 0.5, 0.0938], ["Cu", "2h", 0.5, 0.5, 0.2842]], "relaxed_in": "r²SCAN", "starting_structure": "a calculated one from the Alexandria database"}, "ground_state": {"method": "r²SCAN", "program": "dft", "energy_above_hull_meV_per_atom": 37, "magnetic_order": "antiferromagnetic"}, "notes_on_the_results": {"notes": ["The plasma frequency is 3.83 eV in the ab plane and 2.10 along c, with a root mean square of 3.35. On their own k-mesh, these sums have 0.76 states per eV and atom at the Fermi level.", "The resistivity times λ is 12.5 × 10⁻¹⁶ Ω m² in the ab plane and 28.7 along c, with a harmonic mean of 15.4."]}, "run_times": {"this_property": ["r²SCAN single point with band energies, 28 runs (20 atoms, 256 k-points, spin-polarised): from 33 s (bands at 30 k-points) to 1.8 min (bands at 294 k-points) on 16 vCPUs (AMD EPYC), summing to 38 min.", "BoltzTraP2, band interpolation and Boltzmann transport, 6 runs (20 atoms, 28 bands): from 4 s (30 irreducible k-points) to 53 s (2,646 irreducible k-points) on 4 vCPUs (AMD EPYC), summing to 82 s.", "Together these used 10 vCPU-hours."]}}